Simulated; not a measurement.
{"formula": "Ba2BiSbO6", "space_group": "C2/m", "property": "lattice thermal conductivity", "of": {"temperature_K": 300}, "method": {"name": "the phonons' Boltzmann equation by relaxation times, with three-phonon and isotope scattering, and wave-like tunnelling between branches, on forces from r²SCAN", "program": "The DFT code and phono3py 4.13, with our own scripts for the force constants", "known_error": "In our tests near 300 K, some in PBEsol, crystals that were too anharmonic for this method or had imaginary modes came out at 0.3 to 4 times the measured value."}, "notes": ["An element's sites are numbered in the order in which the structure lists them.", "Wavevectors q are in the reciprocal axes of the conventional cell.", "The vibrations are calculated without spin–orbit coupling, which can shift them with such heavy atoms.", "The remaining notes are on the crystal's structure and ground state.", "With spin–orbit coupling a gap in r²SCAN is usually too narrow, so it needn't be nearer the real one than the gap without."], "caution": "Some of these results are doubtful; see the notes after them.", "structure": {"cell": {"a": 10.465, "b": 6.041, "c": 6.094, "beta": 125.32}, "sites": [["Ba", "4i", 0.2489, 0, 0.7459], ["Bi", "2a", 0, 0, 0], ["Sb", "2d", 0, 0.5, 0.5], ["O", "4i", 0.2692, 0, 0.2141], ["O", "8j", 0.0294, 0.2666, 0.2999]], "relaxed_in": "r²SCAN", "starting_structure": "a measured one from the Crystallography Open Database"}, "values": {"conductivity_W_per_m_K": null}, "ground_state": {"method": "r²SCAN", "program": "dft", "energy_above_hull_meV_per_atom": 0, "magnetic_order": "none"}, "notes_on_the_results": {"notes": ["The conductivity isn't settled, since the fitted force constants give imaginary phonons, among them one of 17i cm⁻¹ at q = (1/3, 0, 0) (in the Brillouin zone of C2/m), with 50% of its kinetic energy on O (49% on O2), 34% on Ba and 11% on Bi, so the crystal may be unstable at 0 K in this method, though the error from the fit or the k-points can be as large in a soft mode.", "With the imaginary modes simply left out, phono3py gives 1.4 W/(m K) at 300 K, as a mean over directions, with principal values from 1.4 to 1.5. That is by relaxation times and tunnelling, and without four-phonon scattering. It may be far off, and counts as no value. In our test in DFT, five real crystals with modes of up to 110i cm⁻¹ came out at 0.3 to 1.9 times their measured conductivities.", "A separate calculation of its harmonic spectrum, by frozen waves, found no imaginary mode at its own wavevectors.", "The remaining notes are on the crystal's structure and ground state.", "Without spin–orbit coupling, a wide gap in r²SCAN of an oxide of Bi is typically within about 10% of the measured edge of absorption."]}, "run_times": {"this_property": ["Drawing of randomly displaced supercells: 1 s on 4 vCPUs (AMD EPYC).", "r²SCAN single point, 132 runs: from 8 s (30 atoms, 4 k-points) to 28 s (40 atoms, 2×2×2 k-mesh) on 4 vCPUs (AMD EPYC), summing to 37 min.", "r²SCAN single point, 14 runs (50 atoms): from 8 s to 25 s (both of those: 2×2×2 k-mesh) on 16 vCPUs, summing to 2.7 min.", "r²SCAN DFPT permittivity and Born charges with their ground state (10 atoms, 4×4×4 k-mesh, further k-points of its own for the field's response): 17 s on 16 vCPUs (AMD EPYC).", "phono3py, harmonic phonons, after a fit of force constants to given forces (10 atoms, 810 q-points): 58 s on 16 vCPUs (AMD EPYC).", "phono3py, phonon Boltzmann transport by relaxation times with three-phonon scattering, after a fit of force constants to given forces (10 atoms, 810 q-points): 2.5 min on 16 vCPUs (AMD EPYC).", "Together these used 4.2 vCPU-hours."]}}